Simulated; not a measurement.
{"film": "hydrogenated amorphous silicon carbide (SiC:H) with 42% H", "gas": "Xe", "method": "Plane-wave PAW DFT in VASP 6.6.1, at Γ, in fixed periodic cells with one neutral molecule or atom of the gas. The learned potential PET-MAD-S 1.6, with D3, proposed the sites and paths, and chose the optimiser's steps. Any structure here was then relaxed on r²SCAN+rVV10's own forces, with a cutoff of 400 eV and VASP's standard PAW datasets for most non-metals. Those settings also gave the vibrations, and leave multiple bonds such as N₂'s about 1% too long. Energies are single points at those structures, with more accurate datasets and a cutoff of 600 eV, in r²SCAN+rVV10, rev-vdW-DF2, PBE0-D3(BJ) and r²SCAN. The last lacks long-range dispersion, and any of them may prefer another site or path than the first's. Spin is assumed to be absent. Energies have no zero-point or thermal term, unless they say so.", "cells": "The film is modelled by 5 periodic cells, with no surface, which were chosen from 12 for a low energy and a wide gap. Each was built from chosen groups, with no dangling bond, by Wooten, Winer and Weaire's bond switching on our own rough springs, at a chosen 1.95 g/cm³, so its chemistry is assumed, and a deposited film has more defects. The learned potential PET-MAD-S 1.6 then relaxed each, with or without a brief anneal, and kept whichever of 70 or more local disturbances lowered it, and r²SCAN+rVV10 relaxed it to zero stress. This case tried 5 of them, with their atoms relaxed again in VASP.", "check_against_measurements": "This case has no verdict of its own. r²SCAN+rVV10's medians, with zero-point energy, were compared with measurements by marks that were set beforehand. Plain, melt-quenched amorphous SiO₂ passes, against silica glass. For He, Ne, H₂, O₂, Ar and N₂ the barriers to diffusion are off by 0.11 eV (14%) on average, and the permeabilities, at 200 to 1,000 °C, by a factor of 5. With Kr too, the permeabilities' activation energies are off by 0.16 eV (19%). Ar's barriers are too high, and O₂'s and N₂'s too low. SiO₂ of ordinary density that was built by bond switching is too open: its permeabilities are about 30 times too high, and their activation energies just miss their mark of 25%. A looser set of four barriers to diffusion, whose real films may differ from these cells, is off by 44%, and misses its mark of 35%. He's in amorphous ZrSiO₄ is within 1%, and water's is too low by under 10% in SiO₂ and by about a quarter in porous SiCOH, but H₂'s in hydrogenated carbon is six times too high. Against membranes that probably have pores or defects, with no mark, the activation energies of He and H₂ in SiC:H are six to eight times too high, and in the most methylated SiCOH, He's is about 20% too high and CO₂'s a third of the measured one. So a deposited film may pass a gas far more easily than these cells do.", "known_errors": "These are of the barrier to permeation in r²SCAN+rVV10, with percentages of the values' mean size. A case's cells scatter by 0.42 eV (37%) on average, as a standard deviation, so a median of five is itself rough. In cells of 22 films, nearly all of light elements, eight k-points or single points in a second code (our DFT code) each moved it by under 0.01 eV (under 1%) on average. Relaxing at the final settings moved it by 0.02 eV (1%), mostly through one cell that fell by a fifth. In the learned potential, eight copies of the cell with one molecule lowered it by 0.04 eV (3%) on average, and by up to 0.12 eV, in the 20 that converged. A harder search from another seed gave the same value, to 0.03 eV, in 24 of 28 cells, a lower one in two, a higher one in one, and no path in one. ", "film_alone": {"atoms_in_a_cell": {"Si": 40, "C": 44, "H": 60}, "density_g_per_cm3": 1.96, "median_gap_at_Γ_eV": {"r²SCAN+rVV10": 3.07, "rev-vdW-DF2": 2.79, "PBE0-D3(BJ)": 4.47, "r²SCAN": 3.1}}, "definitions": "A cell's path is the lowest that was found on which the gas can go on without end, in any one direction, through the periodic film. A window is a narrow place between two voids, and a top is a maximum of the energy along a path. The barrier to permeation is the highest top's energy minus the free gas's, and is negative where the whole path lies below that. The barrier to diffusion is that top's energy minus the cell's lowest site's, for a gas that has come to equilibrium among the sites. The gas has to stay whole, with no new covalent bond, though it may bind to a metal's ion, and H₂O, NH₃, HF and H₂ to any cation. Nothing here includes pinholes, cracks, grain boundaries, pores wider than a cell or transport after a reaction, any of which can carry far more in a real film. The potential searched the windows, dropping any hop in which the gas reacts, and it alone shows that a path joins up. DFT converged those of its tops that could be the highest, and their rivals, and then relaxed to both sides of the highest. A ring is a loop of the film's bonds at that top. The gas is followed in straight lines from the top to the minima on both sides, and may cross the smallest ring well before or after the top, which counts only if that ring is still whole. A larger ring is also named if one was found around the gas at the top. A top's lowest vibration is taken for the one along the path, and is left out. The gas's vibrations are harmonic, with the film held. One whose force constant is negative or under 0.05 eV/Å² is listed as soft, and is raised to that wherever it's used. The film's strain energy is that of its atoms as they stand, with the gas taken away, minus the relaxed film's. Two of the film's atoms count as bonded up to 0.33 Å beyond their covalent radii's sum, but not a metal to a metal, Si or Ge, nor two cations that only share an edge. A bond is listed as broken or made only if their distance also changes by more than 0.5 Å.", "cells_with_a_value": 5, "median_barrier_to_permeation_eV": {"r²SCAN+rVV10": 3.67, "rev-vdW-DF2": 3.58, "PBE0-D3(BJ)": 3.33, "r²SCAN": 4.07}, "methods_with_dispersion_agree_on_that": {"on_the_sign": true, "spread_eV": 0.34, "as_a_percent_of_r²SCAN+rVV10's": 9}, "median_barrier_to_diffusion_eV": {"r²SCAN+rVV10": 3.28, "rev-vdW-DF2": 3.07, "PBE0-D3(BJ)": 3.09, "r²SCAN": 3.29}, "r²SCAN+rVV10's_medians_with_the_gas's_zero-point_energy_eV": {"permeation": 3.69, "diffusion": 3.28}, "rough_permeability": {"about": "By transition-state theory at each cell's highest top alone: (kT/h) × (q_top/q_gas) × exp(−E/kT) × L²/(3V) ÷ RT. E is the barrier to permeation with no zero-point energy, L the path's repeat and V the cell's volume. q_top is the partition function of the gas's vibrations there, less the lowest, and q_gas the free ideal gas's in a unit volume, both from the bottoms of their wells. Every method takes r²SCAN+rVV10's vibrations. For a dilute gas, the flux through a film is this times the difference in pressure, divided by the thickness. It leaves out other paths and tops, tunnelling, the film's own motion and any change in the film on heating. It's therefore uncertain by a power of ten at best, and by many where the barrier is high, the film is cold or the cells differ.", "median_log10_of_mol_per_m_s_Pa": {"25 °C": {"r²SCAN+rVV10": -77.0, "rev-vdW-DF2": -75.4, "PBE0-D3(BJ)": -71.2, "r²SCAN": -83.8}, "200 °C": {"r²SCAN+rVV10": -53.9, "rev-vdW-DF2": -52.9, "PBE0-D3(BJ)": -50.2, "r²SCAN": -58.2}, "400 °C": {"r²SCAN+rVV10": -42.2, "rev-vdW-DF2": -41.5, "PBE0-D3(BJ)": -39.6, "r²SCAN": -45.2}}, "r²SCAN+rVV10's_in_each_cell": {"25 °C": [-88.2, -89.8, -51.2, -77.0, -65.0], "200 °C": [-61.0, -62.0, -37.6, -53.9, -46.4], "400 °C": [-47.3, -47.9, -30.7, -42.2, -36.9]}}, "by_cell": {"cell 1": {"search": "The potential tried 72 windows and relaxed 21 hops among 13 sites, in 18,079 force calls. The path repeats after 11.2 Å. DFT was run at 1 of its 4 tops, and at 3 of rival paths.", "highest_top": {"energy_above_the_free_gas_eV": {"r²SCAN+rVV10": 4.33, "rev-vdW-DF2": 4.19, "PBE0-D3(BJ)": 3.88, "r²SCAN": 4.77}, "r²SCAN+rVV10": {"it_is": "the highest of a few structures that were relaxed across the path, as no saddle converged near the proposed one", "zero-point_energy_above_the_free_gas's_eV": 0.02, "gas's_wavenumbers_per_cm": [140, 160], "nearest_contacts_Å": "Xe···H 2.36, Xe···H 2.51, Xe···H 2.57, Xe···H 2.60, Xe···H 2.64, Xe···C 2.85", "gas's_Bader_charge": 0.04, "from_its_centre_to_the_untouched_film's_nearest_atom_Å": 1.04, "film's_largest_move_Å": "H 1.59", "film's_strain_energy_eV": 2.52, "film's_bonds_changed": "none", "film's_atoms_within_4_Å_of_that_centre": "H -2.21 -0.15 -0.82; H 0.23 0.25 2.49; H 0.72 0.05 -2.47; H -0.84 -1.40 2.03; H -1.63 -1.79 -1.05; C -2.48 -1.19 -0.74; C 1.61 0.63 -2.28; C 1.17 0.79 2.50; H 1.64 -2.34 -0.95; Si 1.51 2.30 -1.46; H -1.22 2.53 1.48; H -2.80 1.52 0.10; H -0.88 -3.17 0.33; Si 2.68 -0.15 1.95; C -1.87 -1.37 2.39; Si 1.25 2.52 1.81; Si 2.99 -0.36 -1.48; C 3.22 -1.09 0.38; C 2.25 2.58 0.21; H -2.00 -0.39 2.85; Si -3.08 -1.55 0.96; H -0.35 -1.57 -3.25; C -0.44 3.30 1.57; C 0.05 3.45 -1.57; H 1.40 0.88 3.57; H 2.05 0.84 -3.27; C 1.63 -3.26 -1.55; H -0.36 0.99 -3.85"}}, "barrier_to_diffusion_eV": {"r²SCAN+rVV10": 3.67, "rev-vdW-DF2": 3.51, "PBE0-D3(BJ)": 3.47, "r²SCAN": 3.66}, "the_step_across_that_top_in_r²SCAN+rVV10": {"gas's_move_Å": 6.8, "film's_largest_move_Å": 0.7, "smallest_ring_found_that_the_gas_passes_through": "Si₁₃C₁₁", "top_above_the_minima_on_its_two_sides,_at_the_relaxations'_settings_eV": [1.67, 3.68]}}, "cell 2": {"search": "The potential tried 74 windows and relaxed 48 hops among 28 sites, in 29,255 force calls. The path repeats after 11.3 Å. DFT was run at 1 of its 3 tops, and at 3 of rival paths.", "highest_top": {"energy_above_the_free_gas_eV": {"r²SCAN+rVV10": 4.42, "rev-vdW-DF2": 4.31, "PBE0-D3(BJ)": 3.96, "r²SCAN": 4.85}, "r²SCAN+rVV10": {"it_is": "a converged saddle", "zero-point_energy_above_the_free_gas's_eV": 0.02, "gas's_wavenumbers_per_cm": [140, 160], "nearest_contacts_Å": "Xe···H 2.35, Xe···H 2.41, Xe···H 2.42, Xe···H 2.43, Xe···H 2.77, Xe···C 2.79", "gas's_Bader_charge": 0.06, "from_its_centre_to_the_untouched_film's_nearest_atom_Å": 1.14, "film's_largest_move_Å": "H 1.48", "film's_strain_energy_eV": 2.59, "film's_bonds_changed": "none", "film's_atoms_within_4_Å_of_that_centre": "H 0.48 2.15 -0.83; H 0.99 -1.89 1.12; H -2.35 0.60 -0.07; H -2.12 -1.11 -0.45; H -1.47 2.15 0.95; C 1.82 -2.07 0.46; C -2.86 -0.34 -0.25; C 1.53 2.40 -0.77; H 1.49 1.74 1.95; H 0.67 -0.20 -3.15; Si 3.15 -0.83 -0.12; Si 2.45 2.05 0.87; H -0.94 -3.35 -0.45; Si 1.44 -3.13 -1.04; H -2.45 -1.58 2.12; H -0.73 -2.83 -2.14; C 3.14 0.17 -1.86; C -0.35 -3.50 -1.36; H -0.29 -1.90 3.27; Si 2.07 -0.69 -3.11; H 2.46 -2.75 1.02; Si -3.49 -0.74 1.44; H -0.39 3.82 -0.13; Si -2.19 2.24 2.24; H -0.39 1.31 3.60; H 1.53 3.47 -0.86; Si 2.51 1.98 -2.24; H -2.28 -2.02 -2.45; C 3.78 0.61 1.08"}}, "barrier_to_diffusion_eV": {"r²SCAN+rVV10": 3.28, "rev-vdW-DF2": 3.07, "PBE0-D3(BJ)": 3.09, "r²SCAN": 3.29}, "the_step_across_that_top_in_r²SCAN+rVV10": {"gas's_move_Å": 6.3, "film's_largest_move_Å": 1.5, "smallest_ring_found_that_the_gas_passes_through": "Si₁₃C₁₁", "larger_ring_found_around_the_gas_at_the_top": "Si₁₄C₁₁", "top_above_the_minima_on_its_two_sides,_at_the_relaxations'_settings_eV": [3.07, 3.29]}}, "cell 3": {"search": "The potential tried 72 windows and relaxed 25 hops among 20 sites, in 14,040 force calls. The path repeats after 11.3 Å. DFT was run at 1 of its 4 tops, and at 0 of rival paths.", "highest_top": {"energy_above_the_free_gas_eV": {"r²SCAN+rVV10": 2.16, "rev-vdW-DF2": 2.15, "PBE0-D3(BJ)": 1.87, "r²SCAN": 2.56}, "r²SCAN+rVV10": {"it_is": "a converged saddle", "zero-point_energy_above_the_free_gas's_eV": 0.01, "gas's_wavenumbers_per_cm": [80, 130], "nearest_contacts_Å": "Xe···H 2.53, Xe···H 2.57, Xe···H 2.57, Xe···H 2.78, Xe···H 2.79, Xe···C 3.02", "gas's_Bader_charge": 0.04, "from_its_centre_to_the_untouched_film's_nearest_atom_Å": 1.45, "film's_largest_move_Å": "H 2.60", "film's_strain_energy_eV": 1.61, "film's_bonds_changed": "none", "film's_atoms_within_4_Å_of_that_centre": "H -0.66 1.98 1.44; H 1.83 -0.33 -1.78; H -0.89 -2.27 0.81; H 0.54 -2.45 -1.19; H -0.26 2.78 -0.07; C -0.18 2.84 1.02; H -1.56 -1.82 -1.97; H -3.11 0.28 -0.09; H -2.56 0.97 -1.63; C 2.84 -0.69 -1.57; H 2.04 2.50 -0.83; H 2.79 -1.64 1.04; C 1.16 -3.18 -0.62; H -0.39 1.21 3.23; C -3.26 0.25 -1.17; Si 2.74 -2.18 -0.34; H 3.40 0.15 -1.14; H 1.64 0.07 3.23; Si -0.19 -3.57 0.71; H -3.07 -1.41 1.46; Si -3.00 -1.41 -2.01; H -2.46 2.92 0.76; C 2.60 2.93 0.01; Si 1.53 3.35 1.43"}}, "barrier_to_diffusion_eV": {"r²SCAN+rVV10": 2.06, "rev-vdW-DF2": 2.02, "PBE0-D3(BJ)": 1.91, "r²SCAN": 2.07}, "the_step_across_that_top_in_r²SCAN+rVV10": {"gas's_move_Å": 7.4, "film's_largest_move_Å": 1.9, "smallest_ring_found_that_the_gas_passes_through": "Si₁₃C₁₃", "top_above_the_minima_on_its_two_sides,_at_the_relaxations'_settings_eV": [1.75, 2.07]}}, "cell 4": {"search": "The potential tried 72 windows and relaxed 9 hops among 10 sites, in 9,951 force calls. The path repeats after 11.3 Å. DFT was run at 1 of its 3 tops, and at 1 of rival paths.", "highest_top": {"energy_above_the_free_gas_eV": {"r²SCAN+rVV10": 3.67, "rev-vdW-DF2": 3.58, "PBE0-D3(BJ)": 3.33, "r²SCAN": 4.07}, "r²SCAN+rVV10": {"it_is": "a converged saddle", "zero-point_energy_above_the_free_gas's_eV": 0.02, "gas's_wavenumbers_per_cm": [100, 160], "nearest_contacts_Å": "Xe···H 2.27, Xe···H 2.46, Xe···H 2.64, Xe···H 2.70, Xe···H 2.71, Xe···C 2.82", "gas's_Bader_charge": 0.05, "from_its_centre_to_the_untouched_film's_nearest_atom_Å": 1.31, "film's_largest_move_Å": "H 1.82", "film's_strain_energy_eV": 2.35, "film's_bonds_changed": "none", "film's_atoms_within_4_Å_of_that_centre": "H 1.66 -1.40 -0.64; H -1.40 1.89 -0.71; H 1.87 0.53 -1.79; H -0.65 2.50 0.77; H 1.29 -1.91 1.43; C -0.80 2.68 -0.30; H -1.65 0.98 2.12; H -1.69 -1.83 -1.47; H -0.47 -1.48 -2.69; Si 0.01 -2.60 1.71; C 1.87 -2.25 -1.29; C -1.68 -1.84 2.08; H 2.70 1.86 0.11; C -0.99 -2.28 -2.17; Si 0.89 3.17 -1.15; Si -1.89 -0.20 2.98; H 2.21 -0.28 2.79; Si 0.33 -3.35 -1.34; H -3.53 -0.76 0.49; H -0.31 0.61 -3.63; C 2.64 0.46 -2.57; C 2.73 2.61 -0.70; H -1.43 3.57 -0.36; C -0.19 -3.96 0.44"}}, "barrier_to_diffusion_eV": {"r²SCAN+rVV10": 4.07, "rev-vdW-DF2": 3.97, "PBE0-D3(BJ)": 3.8, "r²SCAN": 4.07}, "the_step_across_that_top_in_r²SCAN+rVV10": {"gas's_move_Å": 4.8, "film's_largest_move_Å": 2.9, "smallest_ring_found_that_the_gas_passes_through": "Si₉C₉", "top_above_the_minima_on_its_two_sides,_at_the_relaxations'_settings_eV": [2.77, 2.14]}}, "cell 5": {"search": "The potential tried 72 windows and relaxed 15 hops among 16 sites, in 13,298 force calls. The path repeats after 11.1 Å. DFT was run at 1 of its 6 tops, and at 0 of rival paths.", "highest_top": {"energy_above_the_free_gas_eV": {"r²SCAN+rVV10": 2.96, "rev-vdW-DF2": 2.97, "PBE0-D3(BJ)": 2.56, "r²SCAN": 3.36}, "r²SCAN+rVV10": {"it_is": "a converged saddle", "zero-point_energy_above_the_free_gas's_eV": 0.02, "gas's_wavenumbers_per_cm": [100, 170], "nearest_contacts_Å": "Xe···H 2.15, Xe···H 2.64, Xe···H 2.65, Xe···H 2.65, Xe···H 2.67, Xe···H 2.78", "gas's_Bader_charge": 0.04, "from_its_centre_to_the_untouched_film's_nearest_atom_Å": 1.59, "film's_largest_move_Å": "H 1.40", "film's_strain_energy_eV": 1.22, "film's_bonds_changed": "none", "film's_atoms_within_4_Å_of_that_centre": "H -1.96 -0.82 0.29; H 1.43 1.71 1.43; H 0.53 -1.69 1.97; H 0.55 0.37 -2.57; H 2.56 -0.37 -0.68; H -0.29 2.76 0.18; H -0.89 1.97 1.81; C 2.71 0.69 -0.87; C -2.70 -1.09 -0.42; C 1.05 -1.17 2.77; Si 2.72 1.50 0.76; H 1.96 -2.39 -0.98; H -1.48 -0.38 -2.87; Si 1.86 1.02 -2.48; H -1.78 -1.72 2.21; C -0.43 2.01 2.80; Si 0.26 0.40 3.50; Si -2.41 -1.37 -2.28; H -3.14 1.51 -1.17; C 0.12 3.74 -0.05; H 0.55 3.02 -2.55"}}, "barrier_to_diffusion_eV": {"r²SCAN+rVV10": 2.36, "rev-vdW-DF2": 2.32, "PBE0-D3(BJ)": 2.18, "r²SCAN": 2.36}, "the_step_across_that_top_in_r²SCAN+rVV10": {"gas's_move_Å": 5.1, "film's_largest_move_Å": 1.0, "smallest_ring_found_that_the_gas_passes_through": "our search found none, but can miss a large one", "top_above_the_minima_on_its_two_sides,_at_the_relaxations'_settings_eV": [0.9, 1.74]}}}, "run_times": ["r²SCAN+rVV10 relaxation and vibrations of the free gas, in VASP (1 atoms): 48 s on 16 vCPUs (AMD EPYC).", "single points in r²SCAN+rVV10, then rev-vdW-DF2, then r²SCAN, then PBE0-D3(BJ), in VASP, 16 runs (1 to 145 atoms): 169 to 1,911 s each on 16 vCPUs (AMD EPYC, Intel Xeon).", "r²SCAN+rVV10 relaxation of the film alone, in VASP, 11 runs (144 atoms): 176 to 715 s each on 16 vCPUs (AMD EPYC, Intel Xeon).", "the search for sites and paths with the learned potential PET-MAD-S 1.6, 5 runs (145 atoms): 2,314 to 7,941 s each on 16 vCPUs (AMD EPYC).", "r²SCAN+rVV10 relaxation of the gas at a site, in VASP, 10 runs (145 atoms): 116 to 380 s each on 16 vCPUs (AMD EPYC, Intel Xeon).", "r²SCAN+rVV10 search for the saddle at a top, in VASP, 12 runs (145 atoms): 226 to 811 s each on 16 vCPUs (AMD EPYC, Intel Xeon).", "r²SCAN+rVV10 relaxations from both sides of the highest top, in VASP, 5 runs (145 atoms): 1,422 to 2,006 s each on 16 vCPUs (AMD EPYC, Intel Xeon).", "single points in r²SCAN+rVV10, in VASP, 10 runs (144 atoms): 188 to 334 s each on 16 vCPUs (AMD EPYC, Intel Xeon).", "r²SCAN+rVV10 vibrations of the gas in the held film, in VASP, 10 runs (145 atoms): 309 to 566 s each on 16 vCPUs (AMD EPYC, Intel Xeon)."]}